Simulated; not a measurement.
{"formula": "SnSbSe4", "space_group": "P2/m", "property": "orbital make-up of the electronic states", "method": {"name": "r²SCAN+rVV10, with Löwdin's projections of the states", "program": "our DFT code", "known_error": "In our tests on 61 crystals, our DFT code and VASP agreed within 0.05 eV on a centre and 1 point on a share nine times in ten, but another choice of orbitals often changes a share by 10 to 60% of itself, and typically moves a centre by 0.1 eV, or by 0.3 for an early metal's d and 0.7 for a metal's p."}, "notes": ["Our DFT code projects the states on free atoms' orbitals, made orthogonal by Löwdin's method, and our own script averages over energy, so counts and shares are approximate.", "A shell's centre is the mean energy of the middle 80% of its filled states, over all its element's atoms, and its marks are the means around their 10% and 90% points. Its count includes its share of the bonds, so a formally empty shell has one too.", "Energies are from the Fermi level, and states are counted down to −17 eV. A shell may have gaps between its marks, so its centre is a mean and needn't be a level. Weight in a distant band can pull a mark far out, and the centre too.", "Densities of states are of both spins, and are converged to about 5%, except beside narrow peaks and in dips. Those at the Fermi level are averaged over about 0.1 eV, so beside a steep edge they take in its tail.", "The rest of the states lies in shells that aren't named, such as most elements' outer s, or in no orbital, as between the atoms.", "These states are calculated without spin–orbit coupling, which would split Sb 5p, Se 4p and Sn 5p."], "values": {"filled_shells": {"Sn 5s": {"electrons_per_atom": 1.3, "centre_eV": -8.16, "lower_mark_eV": -14.1, "upper_mark_eV": -6.0}, "Sn 5p": {"electrons_per_atom": 2.1, "centre_eV": null, "lower_mark_eV": null, "upper_mark_eV": -2.4}, "Sb 5s": {"electrons_per_atom": 1.7, "centre_eV": -9.25, "lower_mark_eV": -14.2, "upper_mark_eV": -2.2}, "Sb 5p": {"electrons_per_atom": 2.5, "centre_eV": null, "lower_mark_eV": null, "upper_mark_eV": -2.6}, "Se 4p": {"electrons_per_atom": 4.4, "centre_eV": -2.79, "lower_mark_eV": -6.0, "upper_mark_eV": -1.1}}, "states_at_the_fermi_level_per_eV_per_atom": 0.36, "mean_states_per_eV_per_atom_in_ranges_from_the_fermi_level": {"−1.5 to 0 eV": 0.52, "−0.3 to 0 eV": 0.34, "0 to 0.3 eV": 0.4, "0 to 1.5 eV": 0.32}, "shares_at_the_fermi_level_percent": {"Se 4p": 73, "Sb 5s": 20, "Sn 5s": 2, "Sb 5p": 1, "Sn 5p": 1, "the rest": 3}, "states_at_the_fermi_level_per_eV_per_atom_of_its_element": {"Sn 5s": 0.037, "Sn 5p": 0.019, "Sb 5s": 0.43, "Sb 5p": 0.03, "Se 4p": 0.4}}, "structure": {"cell": {"a": 6.698, "b": 3.82, "c": 6.251, "beta": 91.13}, "sites": [["Sn", "1a", 0, 0, 0], ["Sb", "1e", 0.5, 0.5, 0], ["Se", "2m", 0.3307, 0, 0.2609], ["Se", "2n", 0.1557, 0.5, 0.7446]], "relaxed_in": "r²SCAN+rVV10", "starting_structure": "a calculated one from the Alexandria database"}, "ground_state": {"method": "r²SCAN+rVV10", "program": "our DFT code", "energy_above_hull_meV_per_atom": 38, "magnetic_order": "none"}, "notes_on_the_results": {"notes": ["Part of Sn 5p lies far down, among the s bands, which pull its lower mark down to −13.7 eV, and can pull its centre too, which comes out at −5.88 eV, so neither is given as a value.", "Part of Sb 5p lies far down, among the s bands, which pull its lower mark down to −13.0 eV, and can pull its centre too, which comes out at −5.09 eV, so neither is given as a value.", "Within 1.5 eV of the Fermi level the density of states, per eV and atom and averaged over about 0.1 eV, is highest (1.32) at −1.30 eV. It stays above half of that from −2.38 to −1.02 eV, which reaches beyond those 1.5 eV. Within 1.5 eV of the Fermi level it is lowest (0.056) at −0.75 eV."]}, "run_times": {"this_property": ["Our DFT code, r²SCAN+rVV10 single point with density of states (6 atoms, 324 k-points, 1,870-point k-mesh for the density of states): 37 s on 16 vCPUs (Intel Xeon)."]}}